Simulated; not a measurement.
{"capacitor": "A film of tetragonal (P4mm) KNbO₃ (001), 17 cation planes thick, ending in NbO₂, at the polar bulk's lattice, between VN(001) electrodes", "model": "It's a periodic stack at 0 K, which starts as one domain with abrupt, coherent interfaces, though the search may move their outermost anions. One slab of the electrode joins the film's top to the next image's bottom, which shorts the capacitor. The cell's area is 15.8 Å², each plane has 1 of the film's cations, and the electrodes are strained onto it. All but three planes at each face of the film move sideways as one, so in its middle the octahedra can't tilt, nor the film polarise in its plane. Each electrode is centred on the fourfold axis of a simple perovskite's cell, and the stack is held to whatever symmetry it has.", "method": "Plane-wave PAW DFT in VASP 6.6.1 at 520 eV, with 6 irreducible k-points, Gaussian smearing of 0.15 eV and no spin. For each face the learned potential PET-MAD proposed structures, from the registries that keep a simple perovskite's fourfold axis, at one orientation of the electrode. The whole stack's atoms and its third cell vector were then relaxed in r²SCAN+rVV10, with PET-MAD proposing the steps. Every other method is a single point on that structure. A barrier is the distance from the Fermi level to the film's band edge, extrapolated to its outermost cations along the straight line of the electrostatic potential at its middle's atoms, whose slope is the field. In a polar (001) fluorite that line is fitted with a tail from each face, which falls to 31% a plane, so its field is the one that the middle would have without the faces' distortions. r²SCAN+rVV10's edges are those of a crystal that repeats the film's middle, on a Γ-centred mesh and without spin–orbit coupling. Each other method's edges are those, moved by its difference from r²SCAN+rVV10 in the bulk. r²SCAN+rVV10, PBEsol, LDA and RPBE, whose gaps are too small, are each self-consistent in the whole stack. The values with HSE06's edges keep r²SCAN+rVV10's potential and Fermi level in the stack. The polarisation is the Berry phase of the crystal that repeats the middle, and the displacement field adds the electrons' response to the film's field, by PBEsol's optical permittivity. A layer's offset is null where it lacks a fifth or more of the bulk's anions. A contact is a pair within 1.2 times the sum of its covalent radii, and isn't a bond where anions lie between two metals.", "known_errors": "These ideal interfaces miss our marks against measured ones, which are rough, oxidised and full of defects. Our 52 barriers with HSE06's edges are a mean of 0.6 eV (28%) off, counting three that we couldn't calculate as wholly wrong, and their changes between electrodes 0.47 eV (94%), with 71% of signs right. In GaN the Fermi level always came out too near the valence band, by up to 1.2 eV. In our own tests, HSE06 in the whole stack differed from its edges alone by a mean of 0.15 eV, and by up to 0.7 (25%). An electrode twice as thick moved two stacks' barriers by up to 0.07 eV (3%), and Quantum ESPRESSO matched VASP's PBEsol barriers to a mean of 0.01 eV (under 1%). The barriers' changes on switching also miss our mark. Eight are a mean of 0.7 eV (130%) from measured ones, which is worse than guessing no change. SrRuO₃'s screening length on BaTiO₃ is 2.1 and 3.4 times two measured ones. An electrode twice as thick moved two stacks' changes by 0.05 eV (14 and 10%). Faces of nearly the same energy can have very different barriers, and the search can miss a lower one. Between HfO₂, Hf₀.₅Zr₀.₅O₂ and ZrO₂ on one electrode, beyond the usual shift between those films, 30% of the barriers differed by over 0.25 eV (14% of their mean), and the worst by 2.5 eV, which can reverse the change on switching. So such a difference may come from the face that was found, and not from the film or electrode.", "numerical_checks": "The relaxation took 31 DFT points, and left a largest force of 0.018 eV/Å. A single point with spin ended with moments of up to 0.89 µB, on V, and an energy 0.231 eV a cell lower. A finer k-mesh moves PBEsol's barriers by up to 0.109 eV (7.0% of its gap), and the voltage across the film from 0.006 to 0.001 V. Spin moves r²SCAN+rVV10's barriers by up to 0.002 eV (0.1% of its gap), and the voltage across the film from 0.006 to 0.009 V.", "doubts": ["Some of these results are doubtful; see the notes after them."], "the_film's_bulk": {"lattice": "stress-free", "atoms_in_its_cell": 5, "that_cell's_r²SCAN+rVV10_edges_A": [3.97, 3.97, 4.063], "angles_deg": [90.0, 90.0, 90.0], "gaps_eV": {"r²SCAN+rVV10": 1.98, "PBEsol": 1.55, "LDA": 1.53, "RPBE": 1.64, "TASK": 2.44, "HSE06": 2.91}, "the_polar_phase's_r²SCAN+rVV10_polarisation_across_the_film_uC_per_cm2": 37.8, "its_PBEsol_optical_permittivity": 5.02}, "the_electrodes": {"crystal": "rock-salt VN", "face": "VN(001)", "r²SCAN+rVV10_bulk_a_b_c_A": [4.097, 4.097, 4.097], "principal_strains_to_fit_the_film_percent": [-3.1, -3.1], "atomic_planes": 5, "atoms_in_its_first_plane": {"V": 2, "N": 2}}, "on_switching": {"about": "The downward state is the upward one inverted. Each electrode keeps one registry in both polarities, but its bonding can change. The effective screening length is ε₀ times the barrier's change over the displacement field's, and is negative where that bonding outweighs the imperfect screening.", "either_electrode": {"electron_barrier_with_the_polarisation_pointing_away_less_towards_it_eV": {"RPBE": 0.0, "the_methods_agree_in_sign": "too close to tell", "PBEsol_on_a_finer_k-mesh": 0.0}}}, "polarised_upwards": {"outcome": "It stays polar, with 94% of the bulk's polarisation across its middle.", "between_the_outermost_cation_planes_A": 32.35, "barriers_at_the_bottom_and_top_eV": {"r²SCAN+rVV10": {"for_electrons": [-0.36, -0.35], "for_holes": [2.34, 2.33]}, "PBEsol": {"for_electrons": [-0.39, -0.38], "for_holes": [1.94, 1.93]}, "LDA": {"for_electrons": [-0.39, -0.39], "for_holes": [1.92, 1.91]}, "RPBE": {"for_electrons": [-0.37, -0.37], "for_holes": [2.01, 2.01]}, "PBEsol_on_a_finer_k-mesh": {"for_electrons": [-0.28, -0.28], "for_holes": [1.83, 1.83]}, "r²SCAN+rVV10_with_spin": {"for_electrons": [-0.36, -0.35], "for_holes": [2.34, 2.33]}}, "upward_field_in_the_film_MV_per_cm": {"r²SCAN+rVV10": 0.0, "PBEsol": 0.0, "LDA": 0.0, "RPBE": 0.0}, "r²SCAN+rVV10_in_the_middle": {"upward_polarisation_of_its_structure_at_no_field_uC_per_cm2": 35.3, "upward_displacement_field_uC_per_cm2": 35.3, "strain_across_the_film_percent": -0.2}, "r²SCAN+rVV10_cation_planes_from_the_bottom": {"height_A": [0.0, 1.99, 4.11, 6.08, 8.18, 10.14, 12.24, 14.2, 16.29, 18.25, 20.33, 22.29, 24.36, 26.32, 28.37, 30.32, 32.35], "cations'_offset_above_their_layer's_anions_A": [0.27, 0.16, 0.21, 0.13, 0.18, 0.11, 0.16, 0.1, 0.15, 0.09, 0.14, 0.08, 0.12, 0.06, 0.09, 0.03, 0.04], "that_offset_in_the_bulk_A": [0.16, 0.11, 0.16, 0.11, 0.16, 0.11, 0.16, 0.11, 0.16, 0.11, 0.16, 0.11, 0.16, 0.11, 0.16, 0.11, 0.16], "states_at_the_Fermi_level_per_eV_and_cation": [0.35, 0.0063, 0.4, 0.0044, 0.26, 0.0032, 0.2, 0.0028, 0.19, 0.0032, 0.24, 0.004, 0.32, 0.0049, 0.39, 0.0057, 0.31], "cations'_mean_Bader_charge_e": [2.71, 0.84, 2.8, 0.83, 2.83, 0.83, 2.84, 0.83, 2.84, 0.83, 2.84, 0.83, 2.84, 0.83, 2.83, 0.83, 2.43]}, "r²SCAN+rVV10_interfaces": {"bottom": {"outermost_cations_to_the_electrode's_first_plane_A": 2.37, "that_plane's_buckling_A": 0.18, "outermost_non-metals'_heights_beyond_those_cations_A": {"O": [0.27, 0.27]}, "contacts_from_the_film_to_the_electrode": [{"pair": "O–V", "per_nm2": 12.7, "shortest_and_mean_A": [2.17, 2.17]}, {"pair": "Nb–N", "per_nm2": 6.3, "shortest_and_mean_A": [2.26, 2.26]}, {"pair": "Nb–V", "per_nm2": 25.4, "shortest_and_mean_A": [3.14, 3.14]}], "Bader_charge_of_the_electrode's_nearer_half_e_per_nm2": 1.89, "outermost_non-metals'_mean_Bader_charges_e": {"O": -1.24}, "search": "Of 4 structures relaxed on PET-MAD, no other was distinct and low enough to try in DFT."}, "top": {"outermost_cations_to_the_electrode's_first_plane_A": 2.07, "that_plane's_buckling_A": 0.2, "outermost_non-metals'_heights_beyond_those_cations_A": {"O": [-0.04, -0.04]}, "contacts_from_the_film_to_the_electrode": [{"pair": "O–V", "per_nm2": 12.7, "shortest_and_mean_A": [2.05, 2.05]}, {"pair": "Nb–N", "per_nm2": 6.3, "shortest_and_mean_A": [2.22, 2.22]}, {"pair": "Nb–V", "per_nm2": 25.4, "shortest_and_mean_A": [2.83, 2.83]}], "Bader_charge_of_the_electrode's_nearer_half_e_per_nm2": 0.48, "outermost_non-metals'_mean_Bader_charges_e": {"O": -1.24}, "search": "Of 4 structures relaxed on PET-MAD, no other was distinct and low enough to try in DFT."}}, "r²SCAN+rVV10_structure": {"formula": "Nb9O26K8V10N10", "cell_A": [[3.97, 0.0, 0.0], [0.0, 3.97, 0.0], [0.0, 0.0, 45.309]], "atoms_x_y_z_A": "N 1.98 0.00 -4.52; N 0.00 1.98 -4.52; V 0.00 0.00 -4.34; V 1.98 1.98 -4.31; V 1.98 0.00 -2.44; V 0.00 1.98 -2.44; N 0.00 0.00 -2.33; N 1.98 1.98 -2.26; O 1.98 0.00 -0.27; O 0.00 1.98 -0.27; Nb 1.98 1.98 0.00; O 1.98 1.98 1.83; K 0.00 0.00 1.99; O 1.98 0.00 3.90; O 0.00 1.98 3.90; Nb 1.98 1.98 4.11; O 1.98 1.98 5.95; K 0.00 0.00 6.08; O 1.98 0.00 8.00; O 0.00 1.98 8.00; Nb 1.98 1.98 8.18; O 1.98 1.98 10.03; K 0.00 0.00 10.14; O 1.98 0.00 12.08; O 0.00 1.98 12.08; Nb 1.98 1.98 12.24; O 1.98 1.98 14.10; K 0.00 0.00 14.20; O 1.98 0.00 16.14; O 0.00 1.98 16.14; Nb 1.98 1.98 16.29; O 1.98 1.98 18.16; K 0.00 0.00 18.25; O 1.98 0.00 20.19; O 0.00 1.98 20.19; Nb 1.98 1.98 20.33; O 1.98 1.98 22.21; K 0.00 0.00 22.29; O 1.98 0.00 24.24; O 0.00 1.98 24.24; Nb 1.98 1.98 24.36; O 1.98 1.98 26.26; K 0.00 0.00 26.32; O 1.98 0.00 28.28; O 0.00 1.98 28.28; Nb 1.98 1.98 28.37; O 1.98 1.98 30.29; K 0.00 0.00 30.32; O 1.98 0.00 32.31; O 0.00 1.98 32.31; Nb 1.98 1.98 32.35; V 1.98 0.00 34.36; V 0.00 1.98 34.36; N 0.00 0.00 34.37; N 1.98 1.98 34.56; V 0.00 0.00 36.37; N 1.98 0.00 36.48; N 0.00 1.98 36.48; V 1.98 1.98 36.77; V 1.98 0.00 38.49; V 0.00 1.98 38.49; N 1.98 1.98 38.82; N 0.00 0.00 38.84"}}, "notes_on_the_results": {"doubts": ["In this stack, a finer k-mesh moves PBEsol's barriers by up to 0.109 eV (7.0% of its gap), and the voltage across the film from 0.006 to 0.001 V.", "In this stack, in r²SCAN+rVV10 a band edge at a face is past the Fermi level, so carriers have spilled into the film and fill its middle. "]}, "run_times": ["r²SCAN+rVV10 relaxation of the film's bulk crystal in VASP (5 atoms): 540 s on 32 vCPUs (AMD EPYC).", "r²SCAN+rVV10, PBEsol, LDA, RPBE, TASK band edges of the film's bulk crystal in VASP (5 atoms): 44 s on 32 vCPUs (AMD EPYC).", "HSE06 band edges of the film's bulk crystal in VASP (5 atoms): 736 s on 32 vCPUs (AMD EPYC).", "r²SCAN+rVV10 Berry phases and PBEsol optical permittivity of the film's bulk crystal in VASP (5 atoms): 486 s on 32 vCPUs (AMD EPYC).", "r²SCAN+rVV10 relaxation of an electrode's bulk crystal in VASP (8 atoms): 736 s on 16 vCPUs (AMD EPYC).", "search for an interface's structure with the learned potential PET-MAD, 2 runs (38 atoms): 26 to 46 s each on 8 vCPUs (Intel Xeon).", "first relaxation of a capacitor with the learned potential PET-MAD (63 atoms): 16 s on 8 vCPUs (AMD EPYC).", "r²SCAN+rVV10 relaxation of a capacitor in VASP, with steps from PET-MAD, 3 runs (63 atoms): 1,176 to 3,079 s each on 32 vCPUs (AMD EPYC, Intel Xeon).", "r²SCAN+rVV10 single point of a capacitor in VASP, with Bader charges by critic2, 2 runs (63 atoms): 355 to 386 s each on 32 vCPUs (AMD EPYC, Intel Xeon).", "PBEsol, LDA, RPBE single points of a capacitor in VASP (63 atoms): 270 s on 32 vCPUs (AMD EPYC).", "PBEsol single point of a capacitor in VASP (63 atoms): 238 s on 32 vCPUs (AMD EPYC).", "r²SCAN+rVV10 single point of a capacitor with spin in VASP (63 atoms): 1,477 s on 32 vCPUs (Intel Xeon).", "single points of a capacitor in VASP, with no result: 435 s on 32 vCPUs (AMD EPYC).", "r²SCAN+rVV10 band edges and Berry phase of a crystal that repeats the film's middle in VASP (5 atoms): 77 s on 32 vCPUs (Intel Xeon)."]}